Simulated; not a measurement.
{"material": "amorphous B₄₆H₂₇N₂₇ at 2.744 g/cm³", "nominal_atomic_percent": {"B": 46.0, "H": 27.0, "N": 27.0}, "how_its_cells_were_made": "Learned potentials (NEPs) cooled 6 melts of about 122 atoms (starting temperature 4000 K) at 8.8 to 140 K/ps, at the stated density. Of several coolings of each, the amorphous one of lowest energy was annealed by the learned potential PET-MAD. The amorphous ones were 6 from NEP89. VASP, in r²SCAN+rVV10 without spin, then relaxed each glass's atoms at 0 K. Springs hindered gas molecules from forming while it was hot. The density is an input. So fast a quench leaves far more dangling bonds than a real film has, and the composition may really crystallise or unmix.", "cell": "Number 2 of 6. One cell's values scatter about the glass's.", "atoms_in_the_cell": {"B": 56, "H": 33, "N": 33}, "structure": {"method": "A learned potential's quench, last relaxed in r²SCAN+rVV10 by our DFT code.", "cubic_cell_side_angstrom": 8.734, "positions_angstrom": {"B": [[5.08, 0.85, 0.01], [4.69, 0.62, 4.53], [5.8, 0.96, 6.93], [8.51, 5.41, 3.87], [0.05, 2.87, 5.53], [3.46, 3.65, 5.92], [2.26, 7.56, 4.63], [7.35, 0.95, 4.15], [4.46, 7.84, 6.26], [8.11, 5.33, 0.34], [3.46, 5.78, 7.2], [5.88, 7.55, 3.95], [2.84, 3.4, 4.37], [5.65, 4.44, 5.38], [4.73, 7.63, 1.51], [8.58, 0.96, 2.9], [0.47, 2.59, 2.85], [4.29, 5.88, 4.95], [1.38, 1.3, 3.59], [8.38, 3.6, 4.04], [5.99, 5.82, 3.07], [2.35, 8.24, 2.13], [7.81, 0.4, 7.02], [3.26, 3.58, 8.39], [5.43, 1.16, 2.53], [6.78, 8.73, 0.9], [1.47, 4.16, 6.97], [6.57, 0.06, 8.03], [0.25, 0.28, 4.52], [6.39, 7.13, 8.69], [6.38, 6.48, 6.19], [6.69, 4.94, 7.51], [3.91, 1.63, 3.12], [7.5, 2.36, 3.12], [1.12, 8.43, 6.67], [5.55, 2.62, 6.96], [8.24, 4.94, 5.54], [2.88, 5.91, 0.99], [1.28, 2.83, 4.3], [3.07, 7.99, 8.36], [7.98, 1.0, 8.62], [0.82, 0.3, 0.28], [6.45, 5.34, 1.61], [7.0, 3.12, 0.61], [8.28, 0.29, 1.38], [1.1, 1.54, 5.3], [3.48, 1.3, 6.9], [7.41, 6.68, 3.66], [7.97, 7.41, 1.84], [8.38, 6.73, 5.07], [3.58, 3.84, 2.08], [2.4, 5.43, 3.45], [0.84, 2.97, 0.35], [8.11, 1.27, 5.66], [0.75, 8.12, 1.79], [7.23, 2.53, 4.85]], "H": [[7.54, 7.7, 2.99], [5.79, 3.21, 2.36], [5.22, 6.99, 0.55], [1.14, 7.09, 8.44], [3.06, 1.25, 0.17], [8.14, 2.86, 7.69], [2.33, 1.63, 1.91], [2.23, 3.67, 6.09], [3.95, 1.62, 4.45], [0.88, 6.27, 2.4], [2.75, 8.54, 5.01], [4.09, 6.76, 3.18], [1.5, 1.25, 0.35], [5.16, 2.55, 4.91], [2.23, 7.71, 3.25], [1.56, 1.68, 7.25], [4.57, 5.26, 0.02], [5.51, 5.11, 0.95], [4.72, 4.22, 3.63], [1.65, 3.96, 1.89], [0.53, 5.39, 0.21], [8.33, 8.04, 7.01], [1.72, 6.0, 0.75], [4.09, 2.2, 1.1], [5.27, 3.8, 8.59], [1.93, 5.81, 5.82], [7.92, 4.99, 7.88], [5.32, 1.95, 0.16], [7.54, 7.15, 5.96], [1.28, 6.19, 7.26], [2.43, 4.53, 4.34], [8.17, 4.15, 2.0], [4.04, 8.52, 4.05]], "N": [[2.58, 0.96, 2.66], [6.82, 5.06, 5.98], [3.61, 0.67, 8.29], [3.58, 5.16, 8.52], [0.15, 3.99, 6.44], [1.47, 7.99, 8.09], [7.33, 6.48, 0.89], [5.41, 0.23, 1.37], [3.93, 2.76, 7.05], [6.16, 6.31, 7.59], [3.72, 3.07, 3.23], [5.9, 2.98, 5.45], [6.12, 3.61, 8.07], [3.86, 3.14, 0.89], [4.59, 0.53, 6.09], [8.18, 2.49, 8.65], [5.0, 7.03, 2.82], [0.99, 5.59, 3.15], [5.23, 5.01, 4.08], [3.28, 7.5, 1.1], [5.3, 7.06, 5.33], [1.94, 5.58, 6.82], [3.7, 7.24, 7.24], [3.16, 5.16, 2.21], [4.22, 4.95, 6.12], [2.99, 6.36, 4.47], [7.51, 4.33, 1.27], [0.81, 7.73, 5.22], [6.03, 0.36, 3.85], [1.8, 3.41, 8.15], [1.9, 1.04, 6.49], [6.38, 2.41, 2.1], [1.09, 3.14, 1.69]]}}, "density": {"method": "It's an input.", "g_per_cm3": 2.74}, "pressure": {"method": "The static pressure at that density, in r²SCAN+rVV10 by our DFT code.", "known_error": "It was within 1.5 GPa of VASP's in 19 films. It depends on the quench, and isn't a prediction of a deposited film's stress.", "caution": "Some of these results are doubtful; see the notes after them.", "gpa": 28.6, "notes_on_the_results": {"caution": ["At this density the quenched network is strongly compressed, so the values below aren't those of a film that is free of stress."]}}, "thermal_conductivity": {"method": "Calculated by the harmonic theory of Allen and Feldman, in r²SCAN+rVV10 without spin, by our plane-wave PAW DFT code. That relaxed the cell's atoms again at its volume, to 0.003 eV/Å, and found its force constants by perturbation theory, at 500 eV and the k-point (¼, ¼, ¼). They were interpolated to 4×4×4 wavevectors, with the long-ranged forces of the Born charges. A mode's diffusivity sums its couplings to the others by the heat flux, and we gave that sum's delta function a Gaussian's standard deviation of 2.4 meV, which is four spacings of the lower half of the modes. The modes have Bose–Einstein statistics, and the structure is frozen at every temperature. Anharmonicity, the long free paths of sound waves, any electrons' heat and a film's interfaces are left out.", "known_error": "It failed its check, and can read far too low. For 17 films of silicon nitride, silicon and carbon at room temperature, it gave a median 0.7 of the measured value, and 0.4 to 1.0 for eight in ten. It told them apart no better than one constant does. Hydrogenated silicon came out at a third of the measured value, and a bulk diamond-like carbon at under a tenth. Three carbon films read 0.8 to 1.5 at room temperature, and 0.4 to 0.9 at 100 K.", "cautions": ["Some of these results are doubtful; see the notes after them."], "at_300_k_w_per_m_k": 1.83, "along_x_y_and_z_at_300_k_w_per_m_k": [1.76, 1.78, 1.95], "by_temperature_w_per_m_k": {"100 K": 0.48, "150 K": 0.876, "200 K": 1.25, "250 K": 1.57, "300 K": 1.83, "400 K": 2.21, "500 K": 2.46, "600 K": 2.63}, "notes_on_the_results": {"cautions": ["In this cell, halving or doubling the Gaussian changes the value at 300 K by 16%.", "In this cell, halving or doubling the Gaussian changes the value at 100 K by 45%."]}}, "dielectric_response": {"method": "Perturbation theory in r²SCAN+rVV10 by our DFT code, on a shifted 2×2×2 mesh, with the ions' part from the harmonic modes at Γ. One soft mode can dominate that part in a cell.", "known_error": "These weren't checked against measurements, and defect levels in a quenched cell's gap can inflate them. In 16 cells the electronic constant was a median 7% above that of a method in VASP, and the static one 11%.", "electronic_dielectric_constant": 5.84, "static_dielectric_constant": 9.01, "mean_born_charges_e": {"B": 1.15, "H": 0.08, "N": -2.03}}, "run_times": ["r²SCAN+rVV10 relaxation, perturbation theory with a field and Allen–Feldman sums in our DFT code (122 atoms): 295 s on 16 vCPUs (AMD EPYC)."]}